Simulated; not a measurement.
{"formula": "LaAu2Si2", "space_group": "I4/mmm", "property": "phonon-limited electrical resistivity", "method": {"name": "Harmonic phonons and their coupling to the electrons by linear response in r²SCAN, without spin–orbit coupling, and then the Boltzmann equation, whose result our own script scales to the converged plasma energy", "program": "dft", "known_error": "In our tests it gave 0.35 to 1.6 times the measured resistivities of 37 compounds, and typically 0.85 times."}, "notes": ["The mesh of phonons stands for a supercell 12 Å wide. The electrons' smearing of 0.4 eV, with which the phonons were calculated, can hide a weak charge-density wave. For the sums over the Fermi surface, the phonons and their coupling were interpolated onto a much denser mesh.", "The resistivity that is given without an axis is the inverse of the conductivity's mean over directions, the mean free path is a mean too, and the plasma energy a root mean square.", "Spin–orbit coupling is left out, which may matter with Au.", "In our tests on 20 superconductors, λ in r²SCAN was typically 1.5 times the value inferred from experiment."], "caution": "Some of these results are doubtful; see the notes after them.", "structure": {"cell": {"a": 4.374, "c": 10.238}, "sites": [["La", "2a", 0, 0, 0], ["Au", "4d", 0, 0.5, 0.25], ["Si", "4e", 0, 0, 0.3844]], "relaxed_in": "r²SCAN", "starting_structure": "a measured one from the Crystallography Open Database"}, "values": {"resistivity_300K_microohm_cm": 18, "resistivity_by_axis_300K_microohm_cm": {"a": 19, "c": 16}, "resistivity_rise_300K_percent_per_K": 0.36, "resistivity_77K_microohm_cm": 3.2, "resistivity_of_8nm_wire_along_best_of_three_axes_300K_microohm_cm": 34, "current_weighted_mean_free_path_300K_nm": 10, "drude_lifetime_300K_fs": 12, "electronic_thermal_conductivity_by_wiedemann_franz_300K_W_per_m_K": 42, "plasma_energy_eV": 4.9, "plasma_energy_by_axis_eV": {"a": 4.9, "c": 4.9}, "root_mean_square_fermi_speed_1e6_m_per_s": 0.83, "states_of_both_spins_at_fermi_level_per_eV_per_atom": 0.26, "electron_phonon_coupling_lambda": 0.35, "transport_electron_phonon_coupling": 0.37, "phonon_energy_below_which_half_of_the_transport_coupling_lies_meV": 8.9, "phonon_energy_below_which_half_of_the_resistivity_at_77K_lies_meV": 7.8}, "ground_state": {"method": "r²SCAN", "program": "dft", "energy_above_hull_meV_per_atom": 0, "magnetic_order": "none"}, "notes_on_the_results": {"notes": ["In μΩ cm, the resistivity is 1207 times the transport coupling, λ_tr, over the square of the plasma energy in eV, times 0.96 for how fully 300 K excites the phonons, and times 0.98 for the rest: the current favours the states that scatter least, and the bands change within kT of the Fermi level. The rise with temperature and the value at 77 K are by Ziman's formula, which at 77 K lay 10 to 80% above the full Boltzmann equation in our tests.", "The wire is a square one along c, the best of three directions at right angles, whose walls scatter every electron diffusely. Wires in other directions may differ: in our two tests on cubic metals, they gave up to 7% more in NiAl, and about twice as much in ReO₃.", "The mean free path isn't scaled to the converged plasma energy, and its convergence with the mesh for the Fermi surface wasn't checked. With an eighth of the points on the mesh for the Fermi surface, the resistivity comes out within 1%, and the wire's differs by 1%. The full mesh's density of states is within 3% of the converged one. The phonons' own mesh wasn't refined. At q = (0.5, 0, 0.5) in the reciprocal axes of the cell that is given, where a distortion would double the primitive cell, the phonons are merely interpolated, so an instability there could be missed."]}, "run_times": {"this_property": ["r²SCAN single point, 2 runs (5 atoms): 5 s (128 k-points) and 9 s (864 k-points) on 4 vCPUs (AMD EPYC).", "r²SCAN relaxation (5 atoms, 400 k-points, 3 steps): 8 s on 4 vCPUs (AMD EPYC).", "r²SCAN DFPT electron–phonon coupling with its ground state, Boltzmann resistivity and Eliashberg equations (5 atoms, 432 k-points, 16-point q-mesh, 8,192-point fine k- and q-mesh): 46 min on 16 vCPUs (AMD EPYC).", "Together these used 12 vCPU-hours."]}}